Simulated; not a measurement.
{"formula": "ScHf5Si4", "space_group": "P4/m", "property": "plasma frequency and Fermi velocity", "method": {"name": "r²SCAN", "program": "The DFT code and BoltzTraP2 26.3.1", "known_error": "In our tests on 28 metals, its plasma frequencies missed the measured ones by 13% in the median and were mostly too high, most of all in the magnets Fe and FeSn, at 1.7 and 2.6 times the measured."}, "notes": ["BoltzTraP2 interpolated the bands from 169 irreducible k-points. The sums over the Fermi surface are at 300 K, without spin–orbit coupling. The plasma frequency is Drude's, unscreened. All electrons are taken to have one mean free path λ, which isn't calculated. Correlations that make electrons heavier are left out.", "These are the figures of the magnetic order that is given, and can change much with that order."], "caution": "The crystal's structure or ground state is in some doubt; see the notes after the results.", "values": {"plasma_frequency_eV": 2.8, "rms_fermi_velocity_1e5_m_per_s": 3.03, "resistivity_times_mean_free_path_1e-16_ohm_m2": 20.4, "lowest_plasma_frequency_eV": 2.42, "highest_plasma_frequency_eV": 3.43, "resistivity_times_mean_free_path_along_best_axis_1e-16_ohm_m2": 14.0, "resistivity_times_mean_free_path_along_worst_axis_1e-16_ohm_m2": 26.6, "spin_polarisation_of_current_percent": 18}, "structure": {"cell": {"a": 7.01, "c": 3.679}, "sites": [["Sc", "1a", 0, 0, 0], ["Hf", "1c", 0.5, 0.5, 0], ["Hf", "4k", 0.1753, 0.3313, 0.5], ["Si", "4j", 0.1237, 0.624, 0]], "relaxed_in": "r²SCAN", "starting_structure": "a calculated one from the Materials Project"}, "ground_state": {"method": "r²SCAN", "program": "dft", "energy_above_hull_meV_per_atom": 26, "magnetic_order": "ferromagnetic"}, "notes_on_the_results": {"notes": ["The plasma frequency is 2.42 eV in the ab plane and 3.43 along c, with a root mean square of 2.80.", "The resistivity times λ is 26.6 × 10⁻¹⁶ Ω m² in the ab plane and 14.0 along c, with a harmonic mean of 20.4.", "The mean plasma frequency is 2.14 eV for the majority spin and 1.80 eV for the minority spin, which add in squares. In these sums the two spins have 0.30 and 0.29 states per eV and atom, with root-mean-square velocities of 3.23 and 2.80 × 10⁵ m/s. With one relaxation time, the current's spin polarisation is 18%, in favour of the majority spin.", "The remaining notes are on the crystal's structure and ground state.", "DFT often gives a metal weak moments that the real one lacks, so this one's may not be real."]}, "run_times": {"this_property": ["r²SCAN single point with band energies, 3 runs (10 atoms, 450 k-points, spin-polarised): from 20 s (bands at 63 k-points) to 30 s (bands at 320 k-points) on 16 vCPUs (AMD EPYC), summing to 78 s.", "BoltzTraP2, band interpolation and Boltzmann transport, 2 runs (10 atoms): 5 s (13 bands, 63 irreducible k-points) and 5 s (12 bands, 169 irreducible k-points) on 4 vCPUs (AMD EPYC).", "Together these used 21 vCPU-minutes."]}}